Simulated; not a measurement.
{"formula": "Zr3Ti2Ga3", "space_group": "P6_3/mcm", "property": "vacancy", "of": {"defect": "Ti vacancy", "charge": 0}, "method": {"name": "r²SCAN supercell, relaxed in a fixed cell", "program": "dft", "known_error": "In 25 pure metals the vacancy's energy was 0.3 eV from the measured one on average and up to 1.1 eV off; no alloy or metallic compound was checked, and of magnetic compounds only two oxides, whose O vacancies were 0.3 and 0.9 eV too high."}, "notes": ["It is in a ferromagnetic supercell of 48 atoms that repeats every 9.6 Å.", "In the compound the chemical potential of Ti is at most its element's, and wherever it is lower, the vacancy costs less by as much.", "The remaining notes are on the crystal's structure and ground state.", "r²SCAN can give a metal moments that are too large, or that the real one lacks, and can choose the wrong order."], "caution": "The crystal's structure or ground state is in some doubt; see the notes after the results.", "values": {"formation_energy_with_its_atom_put_in_its_element_eV": 3.12, "the_same_with_no_atom_moved_eV": 3.3, "element_as": "ω-Ti (space group P6/mmm, lower in r²SCAN than its usual form)", "change_of_net_moment_muB": -1.8}, "structure": {"cell": {"a": 7.928, "c": 5.491}, "sites": [["Zr", "6g", 0.2443, 0, 0.25], ["Ti", "4d", "1/3", "2/3", 0], ["Ga", "6g", 0.5999, 0, 0.25]], "relaxed_in": "r²SCAN", "starting_structure": "a measured one from the Crystallography Open Database"}, "ground_state": {"method": "r²SCAN", "program": "dft", "energy_above_hull_meV_per_atom": 0, "magnetic_order": "ferromagnetic", "kind_of_order_is_decided_in_this_method": false}, "notes_on_the_results": {"notes": ["Relaxing moves the nearest atoms: 2 Ti by 0.15 Å inwards; 6 Ga by 0.07 Å outwards.", "A learned potential (PET-OMat) gave DFT its first guess, and found no other low minimum by pushing the atoms around this vacancy.", "The remaining notes are on the crystal's structure and ground state.", "The magnetic order is undecided, since the lowest states are too close to rank with confidence."]}, "run_times": {"this_property": ["The learned potential PET-OMat, relaxations of a supercell with a vacancy (47 atoms, 1 defect position): 23 s on 16 vCPUs (AMD EPYC).", "r²SCAN relaxation in a fixed cell, 2 runs (3×3×3 k-mesh, spin-polarised): 37 s (48 atoms, 4 steps) and 83 s (47 atoms, 5 steps) on 16 vCPUs (AMD EPYC).", "r²SCAN single point, 3 runs (spin-polarised): from 27 s (16 atoms, 588 k-points) to 3.3 min (47 atoms, 196 k-points) on 16 vCPUs (AMD EPYC), summing to 4.8 min.", "r²SCAN single point (16 atoms, 81 k-points, spin-polarised): 29 s on 4 vCPUs (AMD EPYC).", "Together these used 2.0 vCPU-hours.", "Its runs, timed or not, include those on the perfect crystal, but not any shared ones behind its element's energy."]}}